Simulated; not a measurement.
{"formula": "CaZnTi2O6", "space_group": "C2/c", "property": "spin–orbit splittings at the band edges", "method": {"name": "r²SCAN with spin–orbit coupling", "program": "dft", "known_error": "In our tests on 11 semiconductors with no atom heavier than tellurium, r²SCAN's split-off energies were typically 5% under the measured ones (in Carrier and Wei, arXiv:cond-mat/0403409), while its gaps are usually too narrow, and its spin splittings have had only one test against measurement (Sakano et al., arXiv:1205.3005)."}, "notes": ["The bands, and so the gap, were made self-consistent with spin–orbit coupling, with no atom moved.", "The crystal has an inversion, which with time reversal keeps every level twofold, so no band's spins are split.", "Coordinates of k are in the reciprocal axes of the conventional cell.", "The remaining notes are on the crystal's structure and ground state.", "In a wide-gap oxide of Ti, V, Nb, Ta, Mo or W, the gap in r²SCAN is typically 0 to 15% below the measured edge of absorption, by our tests."], "values": {"r²SCAN_gap_without_the_coupling_eV": 3.87, "r²SCAN_gap_with_the_coupling_eV": 3.87, "valence_top_at": "zone-boundary point k = (0, 1, 0)", "conduction_bottom_at": "near k = (0.9, 0.02, −0.19)", "valence_spin_splitting_meV": 0, "valence_spin_splitting_coefficient_α_eV_Å": 0, "conduction_spin_splitting_meV": 0, "conduction_spin_splitting_coefficient_α_eV_Å": 0}, "structure": {"cell": {"a": 9.318, "b": 10.58, "c": 6.095, "beta": 114.59}, "sites": [["Ca", "4e", 0, 0.1013, 0.25], ["Zn", "4e", 0, 0.7995, 0.25], ["Ti", "8f", 0.1505, 0.4185, 0.1846], ["O", "8f", 0.1033, 0.2602, 0.0761], ["O", "8f", 0.1161, 0.4509, 0.4613], ["O", "8f", 0.1348, 0.0752, 0.6763]], "relaxed_in": "r²SCAN", "starting_structure": "a calculated one from the Alexandria database"}, "ground_state": {"method": "r²SCAN", "program": "dft", "energy_above_hull_meV_per_atom": 58, "magnetic_order": "none"}, "notes_on_the_results": {"notes": ["Without the coupling, neither edge is a threefold level that lies clear of the other bands, so no split-off energy is given."]}, "run_times": {"this_property": ["r²SCAN+SOC single point with band energies (20 atoms, 36 k-points, with a search for the band edges over many further k-points): 18 s on 16 vCPUs (AMD EPYC)."]}}